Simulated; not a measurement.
{"formula": "CsAuSnS3", "space_group": "C2/m", "property": "orbital make-up of the electronic states", "method": {"name": "r²SCAN+rVV10, with Löwdin's projections of the states", "program": "our DFT code", "known_error": "In our tests on 61 crystals, our DFT code and VASP agreed within 0.05 eV on a centre and 1 point on a share nine times in ten, but another choice of orbitals often changes a share by 10 to 60% of itself, and typically moves a centre by 0.1 eV, or by 0.3 for an early metal's d and 0.7 for a metal's p."}, "notes": ["Our DFT code projects the states on free atoms' orbitals, made orthogonal by Löwdin's method, and our own script averages over energy, so counts and shares are approximate.", "A shell's centre is the mean energy of the middle 80% of its filled states, over all its element's atoms, and its marks are the means around their 10% and 90% points. Its count includes its share of the bonds, so a formally empty shell has one too.", "Energies are from the valence-band top, and states are counted down to −12 eV, or −17 for Cs 5p, Sn 5s, Sn 5p and S 3p. A shell may have gaps between its marks, so its centre is a mean and needn't be a level. Weight in a distant band can pull a mark far out, and the centre too.", "The shares of the highest filled and the lowest empty state are means over any states that are degenerate with them. Those within 0.3 eV can differ, since a flatter band nearby can outweigh that state.", "The rest of the states lies in shells that aren't named, such as most elements' outer s, or in no orbital, as between the atoms. Most metals' empty p shells aren't projected on, so their neighbours' counts and shares take in part of that weight.", "The empty d shell of Cs isn't projected on, so the other atoms' shares take in part of that weight.", "These states are calculated without spin–orbit coupling, which would split Au 5d, Cs 5p and Sn 5p.", "The remaining notes are on the crystal's structure and ground state.", "The gap in r²SCAN+rVV10 is typically 20 to 30% too narrow, by our tests."], "structure": {"cell": {"a": 13.696, "b": 7.508, "c": 7.73, "beta": 114.17}, "sites": [["Cs", "4i", 0.1599, 0, 0.7631], ["Au", "4g", 0, 0.2204, 0], ["Sn", "4i", 0.4221, 0, 0.6178], ["S", "4i", 0.3827, 0, 0.2772], ["S", "8j", 0.1348, 0.2251, 0.3002]], "relaxed_in": "r²SCAN+rVV10", "starting_structure": "a calculated one from the Alexandria database"}, "values": {"filled_shells": {"Cs 5p": {"electrons_per_atom": 6.0, "centre_eV": -7.84, "lower_mark_eV": -8.0, "upper_mark_eV": -7.7}, "Au 5d": {"electrons_per_atom": 9.5, "centre_eV": -2.87, "lower_mark_eV": -4.5, "upper_mark_eV": -1.3}, "Sn 5s": {"electrons_per_atom": 1.2, "centre_eV": -8.21, "lower_mark_eV": -13.7, "upper_mark_eV": -4.9}, "Sn 5p": {"electrons_per_atom": 2.0, "centre_eV": null, "lower_mark_eV": null, "upper_mark_eV": -1.9}, "S 3p": {"electrons_per_atom": 4.7, "centre_eV": -2.28, "lower_mark_eV": -5.3, "upper_mark_eV": -0.5}}, "shares_within_0.3_eV_of_the_valence_band_top_percent": {"S 3p": 76, "Au 5d": 18, "Sn 5p": 1, "the rest": 4}, "shares_within_0.3_eV_of_the_conduction_band_bottom_percent": {"S 3p": 38, "Sn 5s": 27, "Sn 5p": 11, "Au 5d": 2, "the rest": 22}, "shares_of_the_highest_filled_state_percent": {"S 3p": 77, "Au 5d": 17, "Sn 5p": 1, "the rest": 5}, "shares_of_the_lowest_empty_state_percent": {"S 3p": 28, "Sn 5p": 22, "Sn 5s": 17, "Au 5d": 1, "the rest": 33}}, "ground_state": {"method": "r²SCAN+rVV10", "program": "our DFT code", "energy_above_hull_meV_per_atom": 23, "magnetic_order": "none"}, "notes_on_the_results": {"notes": ["Part of Sn 5p lies far down, among the s bands, which pull its lower mark down to −12.6 eV, and can pull its centre too, which comes out at −5.69 eV, so neither is given as a value.", "The highest energy at which Cs 5p holds most of the states is −7.72 eV, and the next band begins 0.40 eV above that."]}, "run_times": {"this_property": ["Our DFT code, r²SCAN+rVV10 single point with density of states (12 atoms, 4×4×4 k-mesh, 648-point k-mesh for the density of states): 54 s on 16 vCPUs (Intel Xeon)."]}}